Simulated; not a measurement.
{"title": "SiH₃CH₃(g) → SiH₂CH₃* + H*, at the two atoms of one dimer (bare Si and bare P) on Si(001)-2×1", "sort": "dissociative adsorption", "process": "epitaxy on Si from the vapour, or its doping, pretreatment or contamination", "equation": "SiH₃CH₃(g) → SiH₂CH₃* + H*", "surface": "Si(001)-2×1: rows of dimers, eight to a cell. It is clean. The site is the two atoms of one dimer (Si and P), which are bare. In the equation, * marks a group on the surface.", "molecules": ["methylsilane"], "series": [{"series": "dissociative adsorption, as the site's atoms change (reaction: SiH₃CH₃(g) → SiH₂CH₃* + H*; crystal: Si; face: (001)-2×1; cover of the other sites: none; site: the two atoms of one dimer)", "what_changes": "the site's atoms", "here": "at the two atoms of one dimer (bare Si and bare P)"}, {"series": "dissociative adsorption, as the reaction changes (crystal: Si; face: (001)-2×1; cover of the other sites: none; at the two atoms of one dimer (bare Si and bare P))", "what_changes": "the reaction", "here": "SiH₃CH₃(g) → SiH₂CH₃* + H*"}], "method": {"slab": "The slab has 7 atomic layers, and was built at the bulk's r²SCAN+rVV10 lattice constants. Its lowest two layers are held, as is the underside's ending of H. The top's reconstruction and cover were chosen, and weren't tested against others. For this record DFT relaxed all but the 64 held atoms of the slab's 144 (Si₁₁₁PH₃₂), in a periodic cell of 15.37 by 15.37 Å at 90° (2.36 nm²) that is 27.5 Å high.", "dft": "Plane-wave PAW DFT in our DFT code, with a cutoff of 510 eV (around which the plane waves fade out), the single k-point (0.25, 0.25), Gaussian smearing of 0.02 eV and a dipole correction. Each gas is one molecule in a box, at the same cutoff. Structures were converged on r²SCAN+rVV10's own forces, to 0.03 eV/Å unless a doubt says otherwise, by our optimiser, in which a learned potential only chooses the next point. Each energy is then a single point with a search for lower electronic states, magnetic ones included. The values in HSE06-D3(BJ), rev-vdW-DF2 and RPBE are such single points on r²SCAN+rVV10's structures, and not those methods' own minima or saddles. RPBE has no dispersion term, so can put a state that dispersion binds, as it does a large adsorbed molecule, far too high.", "search": "Paths were searched with the potential PET-MAD (PET-MAD-S 1.6, learned from r²SCAN without spin), with D3(BJ) added. From 2 choices of reacting atoms it relaxed 324 poses with the bonds half made, tried to climb from 50 of them to saddles, and drove the bonds from 30 other starts, and found 31 paths, repeats included. The choices were of these sorts: SiH₂CH₃ goes to the Si atom and H to the P atom; SiH₂CH₃ goes to the P atom and H to the Si atom. Some of those tries were on this slab with its other bare atoms of group IV capped by H, since the potential can let them catch the fragments. A saddle from there was only a first guess on the bare slab. 6 of the lowest paths were then tried in DFT. The record gives one that runs downhill from the gas if there is one, and otherwise the lowest, preferring those without side reactions. Each saddle has a negative curvature in DFT, and was followed down on both sides. A lower path, or another reaction altogether, may exist. Any barrier between the gas and the path's start wasn't searched for in DFT.", "zero_point_terms": "They are harmonic, from the vibrations of 14 atoms at and around the reacting bonds, with all the others held. Each is for r²SCAN+rVV10's own states, and needn't suit a method whose value is between others.", "warnings": "The optimiser's points go through the program's interface for dynamics, which can warn of a trajectory's energy whenever the search jumps to an unrelated structure. A real change of electronic state at a given structure shows against its single point, and is then listed as a doubt."}, "known_errors": ["This sort of step missed our check against measurements. Against 3 measured activation energies of hydrides' and HCl's sticking on Si(001) and Ge(001), with zero-point terms added and the lowest of our mechanisms for each, r²SCAN+rVV10 was off by 0.33 eV on average (98% of their mean size), and too low in each. On the same structures the error was 0.26 eV (77%) in HSE06-D3(BJ), 0.21 eV (62%) in rev-vdW-DF2, 0.19 eV (57%) in RPBE. An apparent activation energy of sticking is only a rough measure of the saddle's energy from the gas.", "In 94 random steps of this kind, a second search with two to four times the tries found a path more than 0.1 eV lower, or one with no barrier, in 6, where barriers averaged 1.0 eV. Six slower ones hadn't ended, and neither search can find a mechanism that wasn't among its routes.", "On our structures, mostly of non-metals, VASP's single points repeated 133 of r²SCAN+rVV10's barriers to 0.008 eV on average (1% of their mean size), and 159 reaction energies to 0.012 eV (1%). A finer k-mesh moved such values by under 0.01 eV on average (under 1%), and by 0.17 eV at most.", "Energies are electronic ones, extrapolated to no smearing, with no zero-point, thermal or entropy terms and no spin–orbit coupling. They hold for this slab and coverage, and the slab's size wasn't varied for this case."], "reacting_bonds": {"site_and_mechanism": "SiH₂CH₃ goes to the P atom and H to the Si atom", "bonds_to_form": ["Si145–P12", "H150–Si11"], "bonds_to_break": ["Si145–H150"]}, "outcome": "One saddle was found on the path.", "values": [{"quantity": "barrier", "definition": "The energy of the saddle less that of the path's start.", "eV": {"r²SCAN+rVV10": 0.28, "HSE06-D3(BJ)": 0.23, "rev-vdW-DF2": 0.3, "RPBE": 0.35}, "agreement": "The slab's 3 methods with dispersion span 0.07 eV, or 25% of r²SCAN+rVV10's value.", "zero_point_term_to_add_eV": {"r²SCAN+rVV10": -0.01}}, {"quantity": "saddle's energy from the gas", "definition": "The energy of the saddle less that of the reactants apart. It's negative where the saddle lies below the gas's level.", "eV": {"r²SCAN+rVV10": -0.02, "HSE06-D3(BJ)": -0.1, "rev-vdW-DF2": -0.01, "RPBE": 0.52}, "agreement": "The slab's 3 methods with dispersion agree on the sign, and span 0.09 eV.", "zero_point_term_to_add_eV": {"r²SCAN+rVV10": 0.02}}, {"quantity": "reverse barrier", "definition": "The energy of the saddle less that of the path's end.", "eV": {"r²SCAN+rVV10": 1.65, "HSE06-D3(BJ)": 1.71, "rev-vdW-DF2": 1.57, "RPBE": 1.48}, "agreement": "The slab's 3 methods with dispersion span 0.14 eV, or 8% of r²SCAN+rVV10's value.", "zero_point_term_to_add_eV": {"r²SCAN+rVV10": -0.03}}, {"quantity": "largest rise", "definition": "Each method's own largest rise from one state to a later one, between the reactants and the products, among the states that it calculated. In r²SCAN+rVV10 it's from the path's start to the saddle.", "eV": {"r²SCAN+rVV10": 0.28, "HSE06-D3(BJ)": 0.23, "rev-vdW-DF2": 0.3, "RPBE": 0.52}, "agreement": "The slab's 3 methods with dispersion span 0.07 eV, or 25% of r²SCAN+rVV10's value.", "zero_point_term_to_add_eV": {"r²SCAN+rVV10": -0.01}}, {"quantity": "adsorption energy", "definition": "The energy of the path's start less that of the reactants apart. It's negative where the gas binds, before it reacts. Only places near the reacting sites were searched.", "eV": {"r²SCAN+rVV10": -0.29, "HSE06-D3(BJ)": -0.32, "rev-vdW-DF2": -0.31, "RPBE": 0.17}, "agreement": "The slab's 3 methods with dispersion agree on the sign, and span 0.03 eV, or 10% of r²SCAN+rVV10's value. RPBE, without dispersion, has the opposite sign to r²SCAN+rVV10.", "zero_point_term_to_add_eV": {"r²SCAN+rVV10": 0.03}}, {"quantity": "reaction energy", "definition": "The energy of the path's end less that of the reactants apart. It's negative where the step releases energy. The product is the minimum in which this path ends, and may not be the lowest.", "eV": {"r²SCAN+rVV10": -1.67, "HSE06-D3(BJ)": -1.81, "rev-vdW-DF2": -1.58, "RPBE": -0.96}, "agreement": "The slab's 3 methods with dispersion agree on the sign, and span 0.23 eV, or 14% of r²SCAN+rVV10's value. RPBE, without dispersion, has the same sign as r²SCAN+rVV10.", "zero_point_term_to_add_eV": {"r²SCAN+rVV10": 0.05}}], "rate_constants": {"about": "log₁₀ of rates in s⁻¹ over one saddle at one site, by harmonic transition-state theory. Each takes its method's energies, and r²SCAN+rVV10's quantum vibrations of the atoms that the zero-point terms cover, with those under 50 cm⁻¹ raised to that. The spread is that of the methods with dispersion. It isn't the whole error, since tunnelling, other paths, anharmonic motion and the other atoms' entropy are left out. None is given where a barrier is too low for the theory, or from a molecule that the method binds by under 3kT. They haven't been checked against measurements, and aren't rates of growth or etching.", "tables": [{"of": "From the gas over the saddle. It's for a free site and an ideal gas at 1 Torr, and holds while adsorbed molecules mostly desorb again. None is given where they would mostly fill the site.", "rates": [{"celsius": 400, "log10_per_second": {"r²SCAN+rVV10": 1.1, "HSE06-D3(BJ)": 1.7, "rev-vdW-DF2": 1.1, "RPBE": -2.9}, "spread_in_decades": 0.6}, {"celsius": 600, "log10_per_second": {"r²SCAN+rVV10": 1.3, "HSE06-D3(BJ)": 1.7, "rev-vdW-DF2": 1.2, "RPBE": -1.8}, "spread_in_decades": 0.5}, {"celsius": 800, "log10_per_second": {"r²SCAN+rVV10": 1.4, "HSE06-D3(BJ)": 1.8, "rev-vdW-DF2": 1.4, "RPBE": -1.1}, "spread_in_decades": 0.4}, {"celsius": 1000, "log10_per_second": {"r²SCAN+rVV10": 1.5, "HSE06-D3(BJ)": 1.8, "rev-vdW-DF2": 1.5, "RPBE": -0.6}, "spread_in_decades": 0.3}]}, {"of": "From the path's start over the saddle. The molecule can desorb instead, so this doesn't rank gases by how readily they react.", "rates": [{"celsius": 400, "log10_per_second": {"r²SCAN+rVV10": 9.9, "HSE06-D3(BJ)": 10.2, "rev-vdW-DF2": 9.7, "RPBE": null}, "spread_in_decades": 0.5}, {"celsius": 600, "log10_per_second": {"r²SCAN+rVV10": 10.3, "HSE06-D3(BJ)": 10.6, "rev-vdW-DF2": 10.2, "RPBE": null}, "spread_in_decades": 0.4}, {"celsius": 800, "log10_per_second": {"r²SCAN+rVV10": null, "HSE06-D3(BJ)": 10.8, "rev-vdW-DF2": 10.5, "RPBE": null}}]}, {"of": "Backwards from the path's end over the saddle.", "rates": [{"celsius": 400, "log10_per_second": {"r²SCAN+rVV10": 0.5, "HSE06-D3(BJ)": 0.0, "rev-vdW-DF2": 1.1, "RPBE": 1.8}, "spread_in_decades": 1.1}, {"celsius": 600, "log10_per_second": {"r²SCAN+rVV10": 3.3, "HSE06-D3(BJ)": 2.9, "rev-vdW-DF2": 3.8, "RPBE": 4.3}, "spread_in_decades": 0.9}, {"celsius": 800, "log10_per_second": {"r²SCAN+rVV10": 5.0, "HSE06-D3(BJ)": 4.8, "rev-vdW-DF2": 5.4, "RPBE": 5.9}, "spread_in_decades": 0.6}, {"celsius": 1000, "log10_per_second": {"r²SCAN+rVV10": 6.3, "HSE06-D3(BJ)": 6.0, "rev-vdW-DF2": 6.6, "RPBE": 6.9}, "spread_in_decades": 0.6}]}]}, "notes": ["HSE06-D3(BJ)'s values are less sure, since the program warned of the surface before the step, the path's start, the saddle and the path's end (dispersion reference change, gap may close)."], "states": {"about": "All of these are r²SCAN+rVV10's, unless a key names another method. An atom's number is its place in the cell, and a bonded neighbour is any atom within about 1.3 times the sum of the covalent radii, which at a saddle can be a mere contact. Energies count from the surface before the step, with any arriving gas far away. An imaginary wavenumber is from DFT's curvature along a direction that the optimiser's model gave, so its size is a lower limit. Stiff vibrations are the harmonic ones above 1300 cm⁻¹, of the atoms around the reacting bonds alone. Bader's charges are left out where their basins were doubtful, and on a slab with covalent bonds between like atoms, where their signs can mislead. Löwdin's are on another scale, and are too positive by the electrons that their orbitals miss, as their mean shows. Atoms' moments are Hirshfeld's. A slab's gap and edges are those of the whole thin slab at its k-points, surface states and underside included, so they aren't the material's own. Those points omit Γ, so they can overstate even the slab's gap, and serve only to compare states. Where a molecule has no bound empty level, its LUMO is a state of its box. The dipole is the whole cell's, and is positive where its positive end is on top.", "in_order": [{"state": "the surface before the step", "is": "a minimum", "bonded_neighbours_Å": {"Si11": "P12 2.30, Si23 2.36, Si27 2.36", "P12": "Si11 2.30, Si28 2.32, Si24 2.32"}, "loewdin_charges_e": {"Si11": 0.16, "P12": -0.16, "mean of all atoms": 0.04}, "moments_muB": {"cell": 1.0, "Si11": 0.55}, "gap_eV": {"r²SCAN+rVV10": 0.59, "HSE06-D3(BJ)": 0.95}, "band_edges_from_the_vacuum_eV": {"r²SCAN+rVV10": {"highest_filled": -5.33, "lowest_empty": -4.73}, "HSE06-D3(BJ)": {"highest_filled": -5.48, "lowest_empty": -4.53}}, "dipole_e_Å": -0.34}, {"state": "the arriving gas", "is": "a molecule of SiCH₆", "lengths_Å": {"Si145–H150": 1.48}, "stiff_vibrations_per_cm": [1457, 1458, 2216, 2217, 2221, 3039, 3117, 3118], "bonded_neighbours_Å": {"Si145": "H152 1.48, H151 1.48, H150 1.48, C146 1.87", "H150": "Si145 1.48"}, "loewdin_charges_e": {"Si145": 0.74, "H150": -0.1, "mean of all atoms": 0.04}, "homo_lumo_gap_eV": {"r²SCAN+rVV10": 8.06, "HSE06-D3(BJ)": 8.33}}, {"state": "the path's start", "is": "a minimum", "energy_eV": -0.29, "lengths_Å": {"Si145–P12": 3.64, "H150–Si11": 1.75, "Si145–H150": 1.57}, "stiff_vibrations_per_cm": [1438, 1443, 1827, 2232, 2266, 3030, 3110, 3128], "bonded_neighbours_Å": {"Si11": "H150 1.75, P12 2.27, Si23 2.34, Si27 2.34", "P12": "Si11 2.27, Si28 2.33, Si24 2.33", "Si145": "H151 1.48, H152 1.48, H150 1.57, C146 1.85", "H150": "Si145 1.57, Si11 1.75"}, "loewdin_charges_e": {"Si11": 0.36, "P12": -0.2, "Si145": 0.87, "H150": -0.11, "mean of all atoms": 0.04}, "moments_muB": {"cell": 1.0, "Si4": 0.15, "Si15": 0.15, "Si7": 0.14}, "gap_eV": {"r²SCAN+rVV10": 0.12, "HSE06-D3(BJ)": 0.2}, "dipole_e_Å": 0.3}, {"state": "the saddle", "is": "a saddle", "energy_eV": -0.02, "lengths_Å": {"Si145–P12": 2.78, "H150–Si11": 1.59, "Si145–H150": 1.75}, "angles_deg": {"H150–Si145–P12": 74, "Si145–H150–Si11": 121}, "imaginary_wavenumber_per_cm": 151, "stiff_vibrations_per_cm": [1428, 1444, 1754, 2149, 2239, 3012, 3090, 3129], "bonded_neighbours_Å": {"Si11": "H150 1.59, P12 2.28, Si27 2.35, Si23 2.35, Si145 2.91", "P12": "Si11 2.28, Si28 2.33, Si24 2.33, Si145 2.78", "Si145": "H151 1.48, H152 1.49, H150 1.75, C146 1.85, P12 2.78, Si11 2.91", "H150": "Si11 1.59, Si145 1.75"}, "loewdin_charges_e": {"Si11": 0.34, "P12": -0.18, "Si145": 0.84, "H150": -0.07, "mean of all atoms": 0.04}, "moments_muB": {"cell": 1.0, "Si4": 0.16, "Si7": 0.13, "Si15": 0.12}, "gap_eV": {"r²SCAN+rVV10": 0.11, "HSE06-D3(BJ)": 0.18}, "dipole_e_Å": 0.13}, {"state": "the path's end", "is": "a minimum", "energy_eV": -1.67, "lengths_Å": {"Si145–P12": 2.28, "H150–Si11": 1.49, "Si145–H150": 3.17}, "stiff_vibrations_per_cm": [1438, 1443, 2172, 2219, 2227, 3022, 3104, 3106], "bonded_neighbours_Å": {"Si11": "H150 1.49, P12 2.34, Si23 2.35, Si27 2.35", "P12": "Si145 2.28, Si11 2.34, Si28 2.34, Si24 2.35", "Si145": "H152 1.48, H151 1.48, C146 1.85, P12 2.28", "H150": "Si11 1.49"}, "loewdin_charges_e": {"Si11": 0.27, "P12": -0.03, "Si145": 0.72, "H150": -0.04, "mean of all atoms": 0.04}, "moments_muB": {"cell": 1.0, "Si4": 0.16, "Si7": 0.12, "Si15": 0.12}, "gap_eV": {"r²SCAN+rVV10": 0.11, "HSE06-D3(BJ)": 0.17}, "dipole_e_Å": 0.03}]}, "structures": {"about": "Positions in Å of the reacting groups and the atoms that hold them, with the vacuum along +z. The slab is periodic in its plane, so two bonded atoms may be printed a cell apart. The minima and saddles are r²SCAN+rVV10's.", "the path's start": "Si11 8.70 7.69 14.61; P12 10.93 7.69 15.00; Si23 7.79 5.73 13.72; Si24 11.38 5.76 13.76; Si27 7.79 9.65 13.71; Si28 11.38 9.61 13.76; Si145 8.52 7.48 17.71; C146 9.43 8.96 18.32; H147 9.66 8.82 19.38; H148 10.37 9.10 17.78; H149 8.83 9.86 18.22; H150 8.05 7.76 16.24; H151 9.28 6.22 17.62; H152 7.20 7.27 18.34", "the saddle": "Si11 8.64 7.70 14.70; P12 10.91 7.69 14.91; Si23 7.79 5.73 13.73; Si24 11.39 5.73 13.74; Si27 7.79 9.65 13.71; Si28 11.39 9.65 13.74; Si145 9.70 7.51 17.41; C146 10.95 8.71 18.06; H147 10.85 8.74 19.15; H148 11.96 8.42 17.78; H149 10.77 9.72 17.68; H150 8.39 7.77 16.27; H151 10.02 6.07 17.29; H152 8.50 7.63 18.30", "the path's end": "Si11 8.48 7.68 14.88; P12 10.82 7.70 14.82; Si23 7.80 5.76 13.71; Si24 11.38 5.69 13.75; Si27 7.79 9.61 13.72; Si28 11.37 9.70 13.73; Si145 11.25 7.84 17.05; C146 13.02 8.28 17.38; H147 13.18 8.40 18.45; H148 13.71 7.51 17.02; H149 13.28 9.22 16.89; H150 8.16 7.67 16.33; H151 10.86 6.51 17.60; H152 10.31 8.87 17.53"}, "run_times": ["relaxations with the learned potential PET-MAD and D3(BJ) (144 atoms): 82 s on 8 vCPUs (AMD EPYC).", "r²SCAN+rVV10 relaxation in our DFT code, with the learned potential PET-MAD choosing the steps, 6 runs (144 to 152 atoms): 212 to 741 s each on 16 vCPUs (AMD EPYC).", "r²SCAN+rVV10 single point in our DFT code, with a search for lower electronic states, 9 runs (144 to 152 atoms): 94 to 646 s each on 16 vCPUs (AMD EPYC, Intel Xeon).", "search for the step's paths with the learned potential PET-MAD and D3(BJ), 3 runs (152 to 166 atoms): 2,448 to 4,888 s each on 16 vCPUs (AMD EPYC).", "r²SCAN+rVV10 relaxation of a molecule in our DFT code, with the learned potential PET-MAD choosing the steps (8 atoms): 19 s on 8 vCPUs (AMD EPYC).", "r²SCAN+rVV10 single point of a molecule in our DFT code, with a search for lower electronic states (8 atoms): 18 s on 8 vCPUs (AMD EPYC).", "r²SCAN+rVV10 search for saddles and their ends in our DFT code, with the learned potential PET-MAD choosing the steps (152 atoms): 8,533 s on 16 vCPUs (AMD EPYC).", "rev-vdW-DF2 single point of a molecule in our DFT code, with a search for lower electronic states (8 atoms): 14 s on 8 vCPUs (AMD EPYC).", "RPBE single point of a molecule in our DFT code, with a search for lower electronic states (8 atoms): 9 s on 8 vCPUs (AMD EPYC).", "HSE06-D3(BJ) single point of a molecule in our DFT code, with a search for lower electronic states (8 atoms): 14 s on 8 vCPUs (AMD EPYC).", "rev-vdW-DF2 single point in our DFT code, with a search for lower electronic states (144 atoms): 101 s on 16 vCPUs (AMD EPYC).", "RPBE single point in our DFT code, with a search for lower electronic states (144 atoms): 119 s on 16 vCPUs (AMD EPYC).", "HSE06-D3(BJ) single point in our DFT code, with a search for lower electronic states (144 atoms): 21 s on one H200.", "rev-vdW-DF2 single points on 3 structures in our DFT code, with a search for lower electronic states (152 atoms): 805 s on 16 vCPUs (AMD EPYC).", "RPBE single points on 3 structures in our DFT code, with a search for lower electronic states (152 atoms): 753 s on 16 vCPUs (AMD EPYC).", "HSE06-D3(BJ) single points on 3 structures in our DFT code, with a search for lower electronic states (152 atoms): 90 s on one H200.", "r²SCAN+rVV10 force constants by finite differences in our DFT code, 4 runs (144 to 152 atoms): 807 to 4,198 s each on 16 vCPUs (AMD EPYC, Intel Xeon).", "r²SCAN+rVV10 force constants by finite differences in our DFT code (8 atoms): 98 s on 8 vCPUs (AMD EPYC)."]}